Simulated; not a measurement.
{"formula": "LaScZn3", "space_group": "Cmcm", "property": "magnetic moments under pressure", "method": {"name": "r²SCAN, from cells of slightly less and more volume with the shape and atoms relaxed, at 0 K", "program": "dft", "known_error": "In our tests of r²SCAN on three strongly magnetic metals, the net moment's fall with pressure was within 12% of the measured one in two of them, but three times too small in YFe₂, and in 29 crystals whose d ln m/d ln V was 1 or more, another meta-GGA found no magnetic order in half, and typically differed by a factor of two in the rest."}, "caution": "Some of these results are doubtful; see the notes after them.", "structure": {"cell": {"a": 3.512, "b": 26.777, "c": 4.489}, "sites": [["La", "4c", 0, 0.0774, 0.25], ["Sc", "4c", 0, 0.788, 0.25], ["Zn", "4c", 0, 0.3716, 0.25], ["Zn", "4c", 0, 0.4759, 0.25], ["Zn", "4c", 0, 0.6818, 0.25]], "relaxed_in": "r²SCAN", "starting_structure": "a calculated one from the Alexandria database"}, "values": {"log_moment_slope_with_log_volume": null, "hydrostatic_bulk_modulus_GPa": 58.9}, "ground_state": {"method": "r²SCAN", "program": "dft", "energy_above_hull_meV_per_atom": 63, "magnetic_order": "ferromagnetic", "kind_of_order_is_decided_in_this_method": false}, "notes_on_the_results": {"notes": ["With 2% less and more volume (steps of 0.02 in ln V), and the shape and atoms relaxed, in the same magnetic order, the pressure changes by +1.23 and −1.13 GPa, which is a bulk modulus of 58.9 GPa. Each 1% of volume changes a by 0.68%, b by 0.19% and c by 0.14%.", "The integral of the spin density's size, which is 0.11 μB per atom, changes by +0.86% when squeezed and by −0.22% when stretched. Those make no single slope, as where the spin state changes. The squeezed side alone gives a d ln m/d ln V of −0.43 and the stretched side −0.11, and neither counts as a result.", "Its elastic constants didn't settle whether the structure is mechanically stable, and these results are for it with its symmetry kept.", "The remaining notes are on the crystal's structure and ground state.", "The magnetic order is undecided, since a rougher run with opposed spins, which are slight within the atomic spheres, ended near or below parallel spins and wasn't followed up. DFT often gives a metal weak moments that the real one lacks, so this one's may not be real."]}, "run_times": {"this_property": ["r²SCAN relaxation in a fixed cell, 6 runs (10 atoms, 495 k-points, spin-polarised): from 18 s (2 steps) to 1.8 min (4 steps) on 16 vCPUs, summing to 4.3 min."]}}